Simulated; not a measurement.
{"formula": "BaZnGe", "space_group": "P-6m2", "property": "orbital make-up of the electronic states", "method": {"name": "r²SCAN, with Löwdin's projections of the states", "program": "our DFT code", "known_error": "In our tests on 61 crystals, our DFT code and VASP agreed within 0.05 eV on a centre and 1 point on a share nine times in ten, but another choice of orbitals often changes a share by 10 to 60% of itself, and typically moves a centre by 0.1 eV, or by 0.3 for an early metal's d and 0.7 for a metal's p."}, "notes": ["Our DFT code projects the states on free atoms' orbitals, made orthogonal by Löwdin's method, and our own script averages over energy, so counts and shares are approximate.", "A shell's centre is the mean energy of the middle 80% of its filled states, over all its element's atoms, and its marks are the means around their 10% and 90% points. Its count includes its share of the bonds, so a formally empty shell has one too.", "In our tests against measurement (in arXiv:1505.05245 and arXiv:2007.11150), r²SCAN put the d states of Zn and Cd 1.6 to 3.2 eV too high.", "Energies are from the Fermi level, and states are counted down to −17 eV. A shell may have gaps between its marks, so its centre is a mean and needn't be a level. Weight in a distant band can pull a mark far out, and the centre too.", "Densities of states are of both spins, and are converged to about 5%, except beside narrow peaks and in dips. Those at the Fermi level are averaged over about 0.1 eV, so beside a steep edge they take in its tail.", "The rest of the states lies in shells that aren't named, such as most elements' outer s, or in no orbital, as between the atoms. Most metals' empty p shells aren't projected on, so their neighbours' counts and shares take in part of that weight.", "The empty d shell of Ba is projected on for the shares, and not for the counts.", "The d shell of Ba is wide enough to take in part of the neighbours' states, so its weight at the Fermi level can be too high.", "These states are calculated without spin–orbit coupling, which would split Ba 5p."], "values": {"filled_shells": {"Ba 5p": {"electrons_per_atom": 6.0, "centre_eV": -13.96, "lower_mark_eV": -14.2, "upper_mark_eV": -13.6}, "Zn 3d": {"electrons_per_atom": 10.0, "centre_eV": -7.51, "lower_mark_eV": -7.8, "upper_mark_eV": -7.2}, "Ge 4s": {"electrons_per_atom": 1.7, "centre_eV": -8.22, "lower_mark_eV": -9.2, "upper_mark_eV": -4.4}, "Ge 4p": {"electrons_per_atom": 4.2, "centre_eV": -1.93, "lower_mark_eV": -5.1, "upper_mark_eV": -0.8}}, "states_at_the_fermi_level_per_eV_per_atom": 0.24, "mean_states_per_eV_per_atom_in_ranges_from_the_fermi_level": {"−1.5 to 0 eV": 0.57, "−0.3 to 0 eV": 0.1, "0 to 0.3 eV": 0.7, "0 to 1.5 eV": 0.44}, "shares_at_the_fermi_level_percent": {"Ba 5d": 51, "Ge 4p": 21, "Ge 4s": 1, "the rest": 27}, "states_at_the_fermi_level_per_eV_per_atom_of_its_element": {"Ba 5d": 0.37, "Zn 3d": 0.002, "Ge 4s": 0.007, "Ge 4p": 0.15}}, "structure": {"cell": {"a": 4.4, "c": 4.919}, "sites": [["Ba", "1a", 0, 0, 0], ["Zn", "1d", "1/3", "2/3", 0.5], ["Ge", "1f", "2/3", "1/3", 0.5]], "relaxed_in": "r²SCAN", "starting_structure": "a calculated one from the Alexandria database"}, "ground_state": {"method": "r²SCAN", "program": "our DFT code", "energy_above_hull_meV_per_atom": 5, "magnetic_order": "none"}, "notes_on_the_results": {"notes": ["Within 1.5 eV of the Fermi level the density of states, per eV and atom and averaged over about 0.1 eV, is highest (1.66) at −1.05 eV. It stays above half of that from −1.28 to −0.88 eV. Within 1.5 eV of the Fermi level it is lowest (0.087) at −0.15 eV.", "The remaining notes are on the crystal's structure and ground state.", "The crystal lies 5 meV per atom above another structure of this formula, a measured one (COD 1527801) in space group P6_3/mmc."]}, "run_times": {"this_property": ["Our DFT code, r²SCAN single point with density of states, 2 runs (3 atoms, 567 k-points, 4,046-point k-mesh for the density of states): 26 to 27 s each on 4 vCPUs (AMD EPYC).", "Of these, the runs added for the analysis of the shells (methods run: r²SCAN) used 1.8 vCPU-minutes.", "Of these, the runs added for the analysis of the Fermi level (methods run: r²SCAN) used 1.7 vCPU-minutes.", "A calculation may also rest on runs that weren't added for it."]}}